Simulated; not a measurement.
{"material": "Pb(111) on MoN(10−10) (δ-MoN structure)", "family": "metal films on conducting carbides and nitrides", "design": {"metal": "Pb(111)", "substrate": "MoN(10-10)"}, "interface": "Pb(111) on MoN(10−10) (δ-MoN structure)", "metal_structure": "fcc", "model": "A clean film on a clean face, at 0 K. It is strained to a common cell with at least six of its atoms to a layer, and never to a smaller one or a multiple of that, even where the two lattices match, so it usually meets the face at many different sites. The work of adhesion is the work to part them, or twice the metal's surface energy if that is less. The contact angle follows from it by the Young–Dupré equation.", "method": "r²SCAN+rVV10 with PAW at 450 eV, in the DFT code. The learned potential PET-MAD searched for the face's reconstruction and the film's placing, and DFT relaxed the lowest that it found, with the ceramic's lower half held and the film's outer layers rigid. There is no dipole correction. Each material's crystal and surface energy, and an insulator's band edges, were calculated once beforehand, and aren't among this design's timed runs.", "check_against_measurements": {"summary": "The work of adhesion was compared with published wetting, mostly read at second hand (Samsonov 1980, Xiao 1996, Nicholas 1998, Frage 2002, and others). Nearly all is of liquid drops, whose works were divided by 0.78, the median ratio of the liquids' measured tensions to the calculated surface energies. Only six pairs on these crystals were scored, too few for a verdict. Changes between Ag, Cu, Co and Ni on TiN were 0.89 J/m² off, against 1.68 for predicting none. The one change of substrate was 2.7 J/m² off, against a single doubtful angle for Co on ZrN, so the least change is supported only for a change of metal. On TiN and TiC, Ag, Cu, Co and Sn came out 0.5 to 1.2 J/m² too high. Pairs that reacted in the laboratory or were disputed were left out, though some are allowed here, such as Co on TiC. The angle was not scored, and the height is unchecked. Those six are all on the rock salt structure. Two that were found later, Cu on Mo₂C and Ag on Ti₂SnC, were missed by 0.1 and 0.2 J/m². The second was calculated to wet fully, so its value is just twice silver's surface energy. The other structures are unchecked, as are films of Sb, Bi and compounds.", "properties": {"work of adhesion": {"bar": "missed, with an error in a change of 1.30 J/m² where at most 0.45 was allowed, on 4 independent changes where 8 were needed", "least_change_taken_as_resolved": "1.5 J/m²"}}}, "known_limit": "The work to part is the strained film's, while the metal's surface energy is the unstrained one. The contact angle, the cap on the work of adhesion and any interface energy therefore mix the two, and may be biased where the strain changes the film's area by over 5%, as it does in this cell. The size of that bias wasn't calculated.", "work_of_adhesion_J_per_m2": 0.93, "work_to_part_J_per_m2": 0.96, "work_to_part_before_sides_relax_J_per_m2": 1.13, "work_to_part_by_PET_MAD_J_per_m2": 0.55, "given_back_as_sides_relax_J_per_m2": {"film": 0.1, "ceramic": 0.07}, "contact_angle_degrees": 0, "metal_surface_energy_J_per_m2": 0.47, "ceramic_surface_energy_mean_of_both_faces_J_per_m2": 2.47, "first_layer_above_highest_ceramic_atom_angstrom": 2.31, "first_layer_to_nearest_ceramic_atom": {"Pb–N": {"least_angstrom": 2.4, "mean_angstrom": 2.74, "film_atoms": 10, "film_atoms_near_the_least": 6, "near_means_within_angstrom": 0.35}, "Pb–Mo": {"least_angstrom": 3.28, "mean_angstrom": 3.55, "film_atoms": 10, "film_atoms_near_the_least": 7, "near_means_within_angstrom": 0.35}}, "in_the_top_angstrom_of_a_cell_of_the_bare_face": "3 N and 4 Mo", "area_angstrom2": 96.7, "film_principal_strains": [-0.0357, -0.0567], "angle_as_laid_between_film_shortest_in_plane_bond_and_face_shortest_repeat_degrees": 0.0, "k_mesh": [5, 2, 1], "crystals": ["MoN is indexed in P63mc, with a = 5.723 Å, c = 5.630 Å, as DFT relaxed it. It started from the Crystallography Open Database's entry 1532798, which PET-MAD relaxed first."], "structure_relaxed_by_PET_MAD": {"cell_angstrom": [[-5.723, 0.0, 0.0], [0.0, -16.89, 0.0], [0.0, 0.0, 31.244]], "elements": ["N", "N", "N", "N", "N", "N", "Mo", "Mo", "Mo", "Mo", "Mo", "Mo", "Mo", "Mo", "Mo", "Mo", "Mo", "Mo", "N", "N", "N", "N", "N", "N", "N", "N", "N", "N", "N", "N", "Mo", "Mo", "Mo", "Mo", "Mo", "Mo", "Mo", "Mo", "Mo", "Mo", "Mo", "Mo", "N", "N", "N", "N", "N", "N", "N", "N", "N", "N", "N", "N", "Mo", "Mo", "Mo", "Mo", "Mo", "Mo", "Mo", "Mo", "Mo", "Mo", "Mo", "Mo", "N", "N", "N", "N", "N", "N", "N", "N", "N", "N", "N", "N", "Mo", "Mo", "Mo", "Mo", "Mo", "Mo", "Mo", "Mo", "Mo", "Mo", "Mo", "Mo", "N", "N", "N", "N", "N", "N", "Pb", "Pb", "Pb", "Pb", "Pb", "Pb", "Pb", "Pb", "Pb", "Pb", "Pb", "Pb", "Pb", "Pb", "Pb", "Pb", "Pb", "Pb", "Pb", "Pb", "Pb", "Pb", "Pb", "Pb", "Pb", "Pb", "Pb", "Pb", "Pb", "Pb", "Pb", "Pb", "Pb", "Pb", "Pb", "Pb", "Pb", "Pb", "Pb", "Pb"], "positions_angstrom": [[-4.288, -7.074, 5.59], [-4.288, -1.444, 5.59], [-4.288, -12.704, 5.59], [-1.424, -7.064, 5.5], [-1.424, -1.434, 5.5], [-1.424, -12.694, 5.5], [-2.812, -8.435, 6.243], [-2.812, -2.805, 6.243], [-2.812, -14.065, 6.243], [-0.028, -5.687, 6.238], [-0.028, -0.058, 6.238], [-0.028, -11.317, 6.238], [-0.038, -8.437, 6.262], [-0.038, -2.807, 6.262], [-0.038, -14.067, 6.262], [-2.816, -11.312, 6.24], [-2.816, -5.682, 6.24], [-2.816, -0.052, 6.24], [-1.422, -9.876, 5.604], [-1.422, -4.246, 5.604], [-1.422, -15.506, 5.604], [-4.288, -9.869, 6.772], [-4.288, -4.239, 6.772], [-4.288, -15.499, 6.772], [-0.004, -7.012, 7.83], [-0.004, -1.382, 7.83], [-0.004, -12.642, 7.83], [-2.849, -7.098, 7.829], [-2.849, -1.468, 7.829], [-2.849, -12.728, 7.829], [-4.236, -11.251, 8.526], [-4.236, -5.621, 8.526], [-4.236, -16.881, 8.526], [-1.493, -11.239, 8.553], [-1.493, -5.609, 8.553], [-1.493, -16.869, 8.553], [-4.334, -8.477, 8.55], [-4.334, -2.847, 8.55], [-4.334, -14.107, 8.55], [-1.375, -8.467, 8.59], [-1.375, -2.837, 8.59], [-1.375, -14.097, 8.59], [0.0, -9.984, 9.42], [0.0, -4.354, 9.42], [0.0, -15.614, 9.42], [-2.862, -9.806, 9.421], [-2.862, -4.176, 9.421], [-2.862, -15.436, 9.421], [-1.427, -7.072, 10.274], [-1.427, -1.445, 10.277], [-1.427, -12.701, 10.274], [-4.292, -7.002, 10.252], [-4.293, -1.373, 10.255], [-4.293, -12.632, 10.252], [-5.646, -8.445, 11.102], [-5.646, -2.816, 11.108], [-5.645, -14.077, 11.1], [-2.796, -5.642, 11.17], [-2.794, -0.019, 11.183], [-2.798, -11.272, 11.177], [-2.929, -8.425, 11.179], [-2.932, -2.8, 11.179], [-2.93, -14.055, 11.181], [-0.061, -11.323, 11.149], [-0.062, -5.695, 11.151], [-0.066, -0.066, 11.152], [-4.308, -9.894, 11.909], [-4.308, -4.27, 11.91], [-4.305, -15.533, 11.909], [-1.409, -9.808, 11.907], [-1.407, -4.182, 11.904], [-1.41, -15.443, 11.908], [-2.859, -7.024, 12.77], [-2.859, -1.42, 12.803], [-2.859, -12.65, 12.82], [-0.001, -7.029, 14.187], [0.004, -1.408, 14.202], [0.0, -12.655, 14.195], [-1.373, -11.237, 13.49], [-1.392, -5.612, 13.498], [-1.407, -16.871, 13.514], [-4.351, -11.25, 13.496], [-4.335, -5.624, 13.508], [-4.323, -16.883, 13.516], [-1.4, -8.434, 13.502], [-1.365, -2.809, 13.489], [-1.387, -14.07, 13.491], [-4.313, -8.442, 13.499], [-4.347, -2.818, 13.486], [-4.329, -14.08, 13.486], [-2.858, -9.872, 14.183], [-2.859, -4.186, 14.186], [-2.861, -15.453, 14.176], [0.004, -9.822, 14.294], [0.002, -4.239, 14.298], [0.001, -15.482, 14.287], [-5.722, -8.973, 16.646], [-2.857, -7.208, 16.099], [-5.731, -12.322, 16.774], [-2.865, -10.601, 16.532], [-5.69, -15.651, 16.701], [-2.856, -13.903, 16.276], [-5.725, -18.98, 16.873], [-2.853, -17.542, 16.198], [-5.72, -22.357, 16.624], [-2.861, -20.772, 16.601], [-2.628, -8.923, 19.531], [-5.485, -7.243, 19.889], [-2.635, -12.353, 19.672], [-5.498, -10.611, 19.927], [-2.643, -15.699, 19.128], [-5.501, -14.017, 19.969], [-2.616, -19.01, 19.779], [-5.491, -17.325, 19.964], [-2.612, -22.444, 19.791], [-5.475, -20.746, 19.836], [-4.639, -8.855, 22.884], [-1.778, -7.166, 22.884], [-4.639, -12.233, 22.884], [-1.778, -10.544, 22.884], [-4.639, -15.611, 22.884], [-1.778, -13.922, 22.884], [-4.639, -18.989, 22.884], [-1.778, -17.3, 22.884], [-4.639, -22.367, 22.884], [-1.778, -20.678, 22.884], [-6.547, -8.855, 25.744], [-3.685, -7.166, 25.744], [-6.547, -12.233, 25.744], [-3.685, -10.544, 25.744], [-6.547, -15.611, 25.744], [-3.685, -13.922, 25.744], [-6.547, -18.989, 25.744], [-3.685, -17.3, 25.744], [-6.547, -22.367, 25.744], [-3.685, -20.678, 25.744]]}, "structure_relaxed_by_DFT": {"cell_angstrom": [[-5.723, 0.0, 0.0], [0.0, -16.89, 0.0], [0.0, 0.0, 31.244]], "elements": ["N", "N", "N", "N", "N", "N", "Mo", "Mo", "Mo", "Mo", "Mo", "Mo", "Mo", "Mo", "Mo", "Mo", "Mo", "Mo", "N", "N", "N", "N", "N", "N", "N", "N", "N", "N", "N", "N", "Mo", "Mo", "Mo", "Mo", "Mo", "Mo", "Mo", "Mo", "Mo", "Mo", "Mo", "Mo", "N", "N", "N", "N", "N", "N", "N", "N", "N", "N", "N", "N", "Mo", "Mo", "Mo", "Mo", "Mo", "Mo", "Mo", "Mo", "Mo", "Mo", "Mo", "Mo", "N", "N", "N", "N", "N", "N", "N", "N", "N", "N", "N", "N", "Mo", "Mo", "Mo", "Mo", "Mo", "Mo", "Mo", "Mo", "Mo", "Mo", "Mo", "Mo", "N", "N", "N", "N", "N", "N", "Pb", "Pb", "Pb", "Pb", "Pb", "Pb", "Pb", "Pb", "Pb", "Pb", "Pb", "Pb", "Pb", "Pb", "Pb", "Pb", "Pb", "Pb", "Pb", "Pb", "Pb", "Pb", "Pb", "Pb", "Pb", "Pb", "Pb", "Pb", "Pb", "Pb", "Pb", "Pb", "Pb", "Pb", "Pb", "Pb", "Pb", "Pb", "Pb", "Pb"], "positions_angstrom": [[-4.288, -7.074, 5.59], [-4.288, -1.444, 5.59], [-4.288, -12.704, 5.59], [-1.424, -7.064, 5.5], [-1.424, -1.434, 5.5], [-1.424, -12.694, 5.5], [-2.812, -8.435, 6.243], [-2.812, -2.805, 6.243], [-2.812, -14.065, 6.243], [-0.028, -5.687, 6.238], [-0.028, -0.058, 6.238], [-0.028, -11.317, 6.238], [-0.038, -8.437, 6.262], [-0.038, -2.807, 6.262], [-0.038, -14.067, 6.262], [-2.816, -11.312, 6.24], [-2.816, -5.682, 6.24], [-2.816, -0.052, 6.24], [-1.422, -9.876, 5.604], [-1.422, -4.246, 5.604], [-1.422, -15.506, 5.604], [-4.288, -9.869, 6.772], [-4.288, -4.239, 6.772], [-4.288, -15.499, 6.772], [-0.004, -7.012, 7.83], [-0.004, -1.382, 7.83], [-0.004, -12.642, 7.83], [-2.849, -7.098, 7.829], [-2.849, -1.468, 7.829], [-2.849, -12.728, 7.829], [-4.236, -11.251, 8.526], [-4.236, -5.621, 8.526], [-4.236, -16.881, 8.526], [-1.493, -11.239, 8.553], [-1.493, -5.609, 8.553], [-1.493, -16.869, 8.553], [-4.334, -8.477, 8.55], [-4.334, -2.847, 8.55], [-4.334, -14.107, 8.55], [-1.375, -8.467, 8.59], [-1.375, -2.837, 8.59], [-1.375, -14.097, 8.59], [0.0, -9.984, 9.42], [0.0, -4.354, 9.42], [0.0, -15.614, 9.42], [-2.862, -9.806, 9.421], [-2.862, -4.176, 9.421], [-2.862, -15.436, 9.421], [-1.43, -7.052, 10.265], [-1.432, -1.421, 10.266], [-1.433, -12.678, 10.268], [-4.289, -7.028, 10.229], [-4.29, -1.399, 10.231], [-4.288, -12.659, 10.232], [-5.686, -8.472, 11.061], [-5.685, -2.833, 11.067], [-5.69, -14.096, 11.068], [-2.843, -5.659, 11.14], [-2.844, -0.032, 11.159], [-2.848, -11.288, 11.151], [-2.889, -8.441, 11.129], [-2.888, -2.812, 11.128], [-2.889, -14.068, 11.142], [-0.022, -11.325, 11.122], [-0.026, -5.686, 11.115], [-0.028, -0.057, 11.118], [-4.307, -9.874, 11.862], [-4.305, -4.248, 11.856], [-4.311, -15.506, 11.863], [-1.419, -9.851, 11.853], [-1.419, -4.222, 11.851], [-1.419, -15.481, 11.861], [-2.864, -7.032, 12.781], [-2.866, -1.426, 12.818], [-2.864, -12.656, 12.827], [-0.003, -7.033, 14.019], [-0.004, -1.422, 14.065], [-0.002, -12.658, 14.096], [-1.387, -11.242, 13.427], [-1.403, -5.616, 13.429], [-1.415, -16.879, 13.447], [-4.341, -11.247, 13.431], [-4.328, -5.619, 13.429], [-4.319, -16.883, 13.442], [-1.41, -8.454, 13.416], [-1.378, -2.827, 13.402], [-1.408, -14.086, 13.423], [-4.32, -8.446, 13.426], [-4.356, -2.82, 13.413], [-4.326, -14.079, 13.432], [-2.864, -9.858, 14.106], [-2.864, -4.185, 14.11], [-2.866, -15.465, 14.094], [-0.002, -9.826, 14.262], [-0.004, -4.245, 14.259], [-0.003, -15.488, 14.257], [-5.709, -8.974, 16.626], [-2.847, -7.214, 16.317], [-5.717, -12.299, 16.819], [-2.861, -10.595, 16.501], [-5.687, -15.638, 16.647], [-2.843, -13.951, 16.372], [-5.703, -19.006, 16.897], [-2.835, -17.388, 16.393], [-5.711, -22.326, 16.671], [-2.856, -20.748, 16.504], [-2.667, -8.827, 19.357], [-5.524, -7.183, 19.865], [-2.685, -12.26, 19.501], [-5.526, -10.52, 19.821], [-2.702, -15.596, 19.267], [-5.551, -13.945, 19.921], [-2.691, -18.913, 19.418], [-5.558, -17.297, 19.93], [-2.66, -22.374, 19.578], [-5.521, -20.703, 19.815], [-4.624, -8.88, 22.768], [-1.762, -7.191, 22.768], [-4.624, -12.258, 22.768], [-1.762, -10.569, 22.768], [-4.624, -15.636, 22.768], [-1.762, -13.947, 22.768], [-4.624, -19.014, 22.768], [-1.762, -17.325, 22.768], [-4.624, -22.392, 22.768], [-1.762, -20.703, 22.768], [-6.532, -8.88, 25.628], [-3.67, -7.191, 25.628], [-6.532, -12.258, 25.628], [-3.67, -10.569, 25.628], [-6.532, -15.636, 25.628], [-3.67, -13.947, 25.628], [-6.532, -19.014, 25.628], [-3.67, -17.325, 25.628], [-6.532, -22.392, 25.628], [-3.67, -20.703, 25.628]]}, "work_of_adhesion_is_capped": "The calculated work to part is larger than the metal's own work of cohesion, so the work of adhesion is the latter. The work to part is the interface's, and a margin of under about 0.1 J/m² doesn't settle which would break first.", "run_times": ["search of a film's placings with PET-MAD (136 atoms): 122 s on 16 vCPUs (AMD EPYC).", "r²SCAN+rVV10 relaxation of a slab, 5 runs (40 to 136 atoms): 103 to 532 s each on 16 vCPUs (AMD EPYC, Intel Xeon)."]}